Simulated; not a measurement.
{"formula": "Mo6Ni6C", "space_group": "Fd-3m", "property": "Raman spectrum", "method": {"name": "harmonic modes at Γ, from force constants by perturbation theory in r²SCAN", "program": "The DFT code, with our own scripts for the modes and their symmetries", "known_error": "In our tests on 8 metals, half of 23 measured Raman lines were met within 2.1%, but three were 13 to 15% off."}, "notes": ["Only a few kinds of bond are examined in naming a mode's motion, so it may also stretch others.", "The lines' areas aren't calculated.", "The k-points can move a metal's low modes far: in our tests a denser mesh raised one by half in one metal, and made a large imaginary one real in another."], "caution": "Some of these results are doubtful; see the notes after them.", "values": {"lines_allowed_by_symmetry": 10, "strongest_line_cm-1": null, "strongest_line_percent_of_area": null, "strongest_line_efficiency_1e-9_per_cm_per_sr": null, "total_efficiency_1e-9_per_cm_per_sr": null, "lines": [{"frequency_cm-1": 147, "symmetry": "T2g", "kinetic_energy_and_motion": "Mo 68%, Ni 31%; shifts Mo₆C groups"}, {"frequency_cm-1": 164, "symmetry": "Eg", "kinetic_energy_and_motion": "Mo 96%; stretches Mo–C antisymmetrically"}, {"frequency_cm-1": 166, "symmetry": "T2g", "kinetic_energy_and_motion": "Mo 78%, Ni 22%; bends Mo₆C groups"}, {"frequency_cm-1": 177, "symmetry": "T2g", "kinetic_energy_and_motion": "Mo 94%; bends Mo₆C groups"}, {"frequency_cm-1": 203, "symmetry": "A1g", "kinetic_energy_and_motion": "Mo 90%; stretches Mo–C symmetrically"}, {"frequency_cm-1": 244, "symmetry": "Eg", "kinetic_energy_and_motion": "Ni 96%"}, {"frequency_cm-1": 251, "symmetry": "T2g", "kinetic_energy_and_motion": "Ni 87%"}, {"frequency_cm-1": 270, "symmetry": "T2g", "kinetic_energy_and_motion": "Ni 57%, Mo 43%"}, {"frequency_cm-1": 272, "symmetry": "A1g", "kinetic_energy_and_motion": "Ni 90%"}, {"frequency_cm-1": 563, "symmetry": "T2g", "kinetic_energy_and_motion": "C 96%; stretches Mo–C antisymmetrically"}], "optical_modes_by_where_symmetry_allows_them": {"Raman": "2A1g + 2Eg + 6T2g", "infrared": "7T1u", "neither Raman nor infrared": "3A2u + 3Eu + 3T1g + 4T2u"}}, "structure": {"origin_choice": 2, "cell": {"a": 10.827}, "sites": [["Mo", "48f", 0.4258, 0.125, 0.125], ["Ni", "16c", 0, 0, 0], ["Ni", "32e", 0.2082, 0.2082, 0.2082], ["C", "8b", 0.375, 0.375, 0.375]], "relaxed_in": "r²SCAN", "starting_structure": "a calculated one from the Materials Project"}, "ground_state": {"method": "r²SCAN", "program": "dft", "energy_above_hull_meV_per_atom": 0, "magnetic_order": "none"}, "notes_on_the_results": {"notes": ["In r²SCAN the crystal has no gap, so any laser would be in resonance.", "A separate calculation of its harmonic spectrum, by frozen waves, found no imaginary mode at its own wavevectors."]}, "run_times": {"this_property": ["r²SCAN DFPT Γ-point phonons with their ground state (26 atoms, 7×7×7 k-mesh): 3.2 h on 16 vCPUs (AMD EPYC)."]}}